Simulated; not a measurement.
{"material": "TaNi₃ on ZnO(0001)", "family": "contacts to zinc oxide and gallium oxide", "design": {"semiconductor": "ZnO", "face": "(0001)", "contact": "TaNi3"}, "name": "TaNi₃ on ZnO(0001)", "semiconductor": "ZnO", "semiconductor_face": "(0001)", "contact": "TaNi3", "contact_structure": "relaxed from COD 1522612", "contact_space_group": "I4/mmm", "spin": "none, so any magnetic order is left out", "terminating_element": null, "segregated_element": null, "method": "Periodic cells of alternating semiconductor and contact, each with two interfaces and its own orientation of the contact, which takes the strain. The learned potential PET-MAD chose each cell's endings and arrangement. Our DFT code then relaxed all but the semiconductor's middle in r²SCAN (PAW, 480 eV). A barrier joins r²SCAN's Fermi level to the bulk's HSE06 band edges through the electrostatic potential in that middle, with spin–orbit coupling in the valence edge. It is the named face's, and the interface energy is the mean of that face's and the opposite one's. The interface energy is against the bulk semiconductor and the strained contact, whose strain energy is the learned potential's, at the chemical potentials given, which are in the middle of any range that is left free, and against the pure element for any added atoms. That with no reservoir has each cell at the potentials that favour it least, of those that the two crystals allow. A relaxation has settled once its forces are under 0.12 eV/Å and the next step promises under 0.03 eV, or once they are under 0.35 eV/Å and two steps have gained under 0.03 eV.", "check_against_measurements": {"summary": "This method failed its comparison with measurements on such contacts. Against published electron barriers of 28 contacts on ZnO and β-Ga₂O₃, it was 0.57 eV off (root mean square), and 0.28 eV too low on average. The difference between two contacts was 0.75 eV off, which is worse than the 0.25 eV of predicting none, as it makes barriers vary with the metal far more than measured ones do. Compounds and interface energies are unchecked. That comparison came before the search was made to favour stoichiometric faces, and a rerun of most of its cases was still worse than predicting none. The calculated gaps of ZnO and β-Ga₂O₃ are only 2.50 and 4.19 eV, against a measured 3.35 (as quoted in Allen's thesis, University of Canterbury, 2008) and 4.88 (as quoted by Mock et al., Physical Review B 96, 245205, 2017), so hole barriers are probably too low. So these values are this method's, and aren't known to be a real contact's.", "properties": {}}, "notes": ["on this polar face the barrier is rough, as the potential's slope in the semiconductor's middle is followed in a straight line to the face", "every interface is clean and at 0 K; the search lets the outer 3 to 4 Å of each crystal mix, which for a reactive metal can take up most or all of the contact, as that may be only 11 Å thick", "the search is short and can miss the lowest arrangement, and the barriers have no image lowering or band bending", "the k-mesh is shifted to leave out the zone's centre, so states at a band's very edge aren't sampled; a negative barrier means that the Fermi level lies in the band, and its size is rough", "VASP supplied the band edges' small steps from the k-mesh to the true extrema, and the spin–orbit shift", "in choosing the cells, any more or less O than a stoichiometric face has was priced at whichever end of the semiconductor's range of chemical potentials favours it least", "the search could add or remove outer atoms, so the element that meets the contact needn't be the one that usually ends this face"], "caution": "Some of these results are doubtful; see the notes after them.", "electron_barrier_eV": -0.71, "hole_barrier_eV": 3.21, "hse06_band_gap_eV": 2.5, "interface_energy_J_per_m2": 0.57, "interface_energy_with_no_reservoir_J_per_m2": 1.79, "values_are": "means over the cells", "cells_without_a_result": 0, "barrier_standard_error_eV": 0.39, "barrier_standard_error_is": "from these cells' scatter", "chemical_potentials_against_the_elements_eV": {"Zn": -1.64, "O": -1.64, "Ta": -0.68, "Ni": -0.23}, "cells": [{"contact_face": "(101)", "contact_strains_percent": [4.0, -5.7], "area_angstrom2": 72.7, "formula": "Ni63O81Ta26Zn72", "electron_barrier_eV": -0.21, "hole_barrier_eV": 2.71, "interface_energy_J_per_m2": -0.48, "rough_electron_barrier_at_the_opposite_face_eV": -0.14, "k_mesh": [4, 2, 1], "largest_force_eV_per_angstrom": 0.119, "relaxation_settled": true, "thickest_mixed_layer_angstrom": 0.8, "contact_atoms": 89, "contact_atoms_over_3.6_angstrom_from_the_semiconductors": 53, "structure_from_the_learned_potential": {"lattice_angstrom": [[6.478, 0.0, 0.0], [0.0, 11.219, 0.0], [-1.457, -0.496, 40.027]], "species": ["Ni", "Ni", "Ni", "Ni", "Ni", "Ni", "Ni", "Ni", "Ni", "Ni", "Ta", "O", "Ta", "Ta", "Ta", "Ta", "Ni", "Ni", "Ni", "O", "O", "O", "O", "O", "O", "O", "Zn", "Zn", "Zn", "Zn", "Zn", "Zn", "Zn", "Zn", "O", "O", "O", "O", "O", "O", "O", "O", "Zn", "Zn", "Zn", "Zn", "Zn", "Zn", "Zn", "Zn", "O", "O", "O", "O", "O", "O", "O", "O", "Zn", "Zn", "Zn", "Zn", "Zn", "Zn", "Zn", "Zn", "O", "O", "O", "O", "O", "O", "O", "O", "Zn", "Zn", "Zn", "Zn", "Zn", "Zn", "Zn", "Zn", "O", "O", "O", "O", "O", "O", "O", "O", "Zn", "Zn", "Zn", "Zn", "Zn", "Zn", "Zn", "Zn", "O", "O", "O", "O", "O", "O", "O", "O", "Zn", "Zn", "Zn", "Zn", "Zn", "Zn", "Zn", "Zn", "O", "O", "O", "O", "O", "O", "O", "O", "Zn", "Zn", "Zn", "Zn", "Zn", "Zn", "Zn", "Zn", "Zn", "O", "O", "O", "O", "O", "O", "Zn", "Zn", "Zn", "Zn", "Zn", "O", "Zn", "Zn", "O", "O", "O", "O", "O", "Zn", "O", "O", "O", "Zn", "Zn", "Zn", "Zn", "Zn", "Zn", "Zn", "O", "O", "O", "O", "O", "O", "O", "O", "Ta", "O", "Ta", "Ta", "Ta", "Ta", "O", "Ta", "Ni", "Ni", "Ni", "Ni", "Ni", "Ni", "Ni", "Ni", "Ni", "Ni", "Ni", "Ni", "Ni", "Ni", "Ni", "Ta", "Ta", "Ta", "Ta", "Ta", "Ni", "Ni", "Ni", "Ni", "Ni", "Ni", "Ni", "Ni", "Ni", "Ni", "Ni", "Ni", "Ni", "Ni", "Ni", "Ta", "Ta", "Ta", "Ta", "Ta", "Ni", "Ni", "Ni", "Ni", "Ni", "Ni", "Ni", "Ni", "Ni", "Ni", "Ni", "Ni", "Ni", "Ni", "Ni", "Ta", "Ta", "Ta", "Ta", "Ta", "Ni", "Ni", "Ni", "Ni", "Ni"], "cartesian_positions_angstrom": [[1.785, 6.47, -14.347], [3.169, 10.888, -14.322], [4.448, 4.092, -14.329], [5.74, 8.661, -14.26], [0.54, 1.907, -14.266], [4.137, 6.522, -13.625], [5.519, 11.128, -13.589], [0.306, 4.288, -13.603], [2.988, 2.143, -13.567], [1.579, 8.947, -13.55], [3.855, 9.082, -12.628], [1.22, 5.715, -12.64], [1.378, 0.162, -12.624], [2.851, 4.58, -12.484], [6.174, 6.924, -12.396], [5.279, 2.492, -12.373], [1.336, 2.612, -12.008], [3.741, 0.274, -11.978], [6.335, 9.35, -11.855], [4.226, 7.303, -11.82], [4.1, 3.694, -11.25], [6.496, 3.302, -10.852], [0.6, 10.925, -10.857], [4.863, 1.282, -10.793], [2.729, 5.587, -10.602], [6.142, 6.086, -10.554], [2.171, 9.86, -10.236], [2.992, 1.983, -10.26], [2.804, 7.501, -10.219], [4.804, 10.169, -10.156], [1.07, 4.737, -9.997], [4.573, 5.076, -9.945], [0.261, 1.492, -9.967], [0.064, 7.998, -9.875], [3.227, 1.932, -8.295], [1.752, 10.257, -8.259], [3.253, 7.427, -8.229], [4.908, 10.302, -8.222], [1.477, 4.664, -8.095], [4.797, 4.689, -8.085], [0.042, 1.785, -8.098], [0.008, 7.556, -8.02], [4.879, 2.775, -7.571], [3.293, 0.07, -7.574], [0.108, 11.102, -7.513], [3.117, 5.594, -7.483], [4.783, 8.438, -7.499], [1.632, 2.797, -7.476], [1.709, 8.438, -7.465], [6.383, 5.668, -7.421], [0.026, -0.025, -5.56], [3.262, 11.239, -5.606], [1.626, 2.797, -5.529], [6.446, 5.627, -5.485], [4.866, 2.792, -5.593], [3.21, 5.602, -5.534], [1.638, 8.426, -5.525], [4.838, 8.43, -5.549], [4.864, 10.299, -4.898], [1.661, 10.301, -4.89], [6.473, 1.852, -4.907], [4.828, 4.65, -4.897], [3.255, 1.873, -4.895], [1.588, 4.668, -4.884], [6.472, 7.512, -4.893], [3.244, 7.465, -4.88], [4.858, 10.284, -2.929], [1.619, 10.284, -2.929], [6.478, 1.87, -2.929], [4.858, 4.675, -2.929], [3.239, 1.87, -2.929], [1.619, 4.675, -2.929], [6.478, 7.48, -2.929], [3.239, 7.48, -2.929], [0.0, 0.0, -2.296], [3.239, 11.219, -2.296], [1.619, 2.805, -2.296], [6.478, 5.61, -2.296], [4.858, 2.805, -2.296], [3.239, 5.61, -2.296], [1.619, 8.415, -2.296], [4.858, 8.415, -2.296], [0.0, 0.0, -0.316], [3.239, 11.219, -0.316], [1.619, 2.805, -0.316], [6.478, 5.61, -0.316], [4.858, 2.805, -0.316], [3.239, 5.61, -0.316], [1.619, 8.415, -0.316], [4.858, 8.415, -0.316], [4.858, 10.284, 0.316], [1.619, 10.284, 0.316], [6.478, 1.87, 0.316], [4.858, 4.675, 0.316], [3.239, 1.87, 0.316], [1.619, 4.675, 0.316], [6.478, 7.48, 0.316], [3.239, 7.48, 0.316], [4.858, 10.284, 2.296], [1.619, 10.284, 2.296], [6.478, 1.87, 2.296], [4.858, 4.675, 2.296], [3.239, 1.87, 2.296], [1.619, 4.675, 2.296], [6.478, 7.48, 2.296], [3.239, 7.48, 2.296], [0.0, 0.0, 2.929], [3.239, 11.219, 2.929], [1.619, 2.805, 2.929], [6.478, 5.61, 2.929], [4.858, 2.805, 2.929], [3.239, 5.61, 2.929], [1.619, 8.415, 2.929], [4.858, 8.415, 2.929], [-0.013, 0.013, 4.927], [3.243, 11.213, 4.922], [1.62, 2.782, 4.929], [6.479, 5.606, 4.918], [4.867, 2.799, 4.926], [3.237, 5.608, 4.92], [1.609, 8.427, 4.916], [4.861, 8.421, 4.923], [4.858, 10.286, 5.535], [1.609, 10.3, 5.505], [6.475, 1.868, 5.561], [4.859, 4.668, 5.502], [3.251, 1.859, 5.52], [1.618, 4.656, 5.494], [6.477, 7.475, 5.505], [3.23, 7.488, 5.482], [6.464, -0.005, 8.152], [3.281, 1.843, 7.528], [1.594, 10.322, 7.503], [1.622, 4.634, 7.497], [3.211, 7.503, 7.48], [4.855, 4.68, 7.507], [0.007, 7.459, 7.511], [3.222, 5.627, 8.017], [1.604, 8.455, 8.061], [4.852, 8.378, 8.064], [0.015, 5.581, 8.066], [3.222, -0.022, 8.125], [4.858, 10.271, 7.552], [1.671, 2.775, 8.1], [4.844, 2.836, 8.141], [6.476, 1.879, 7.591], [3.179, 5.666, 10.002], [1.571, 8.521, 10.062], [0.054, 5.546, 10.088], [3.213, 11.139, 10.13], [4.817, 10.162, 10.623], [1.762, 2.729, 10.127], [4.853, 8.296, 10.076], [4.844, 2.924, 10.186], [0.028, 1.964, 10.542], [0.065, 7.429, 10.578], [1.679, 4.618, 10.614], [3.132, 7.501, 10.632], [4.814, 4.84, 10.681], [1.586, 10.307, 10.856], [3.368, 1.767, 10.785], [6.426, 0.025, 10.205], [4.475, 5.953, 12.427], [4.052, 0.95, 12.608], [2.986, 8.135, 12.593], [0.13, 2.047, 12.57], [0.273, 7.387, 12.604], [2.081, 4.412, 12.622], [5.287, 9.702, 12.593], [5.91, 0.265, 13.202], [1.368, 10.846, 12.906], [4.881, 7.795, 13.22], [0.783, 3.48, 13.739], [3.641, 4.825, 13.886], [1.656, 7.626, 14.01], [5.375, 3.983, 13.999], [2.8, 0.524, 14.087], [0.96, 9.862, 14.9], [6.127, 5.596, 14.938], [2.482, 2.753, 15.14], [3.767, 6.994, 15.211], [4.967, 0.192, 15.299], [3.448, 9.563, 15.533], [4.853, 2.798, 15.608], [5.994, 7.911, 15.622], [2.026, 5.35, 15.669], [0.723, 1.116, 15.6], [1.844, 7.83, 16.56], [0.585, 3.452, 16.584], [3.166, 1.018, 16.644], [4.404, 5.357, 16.701], [5.77, 9.961, 16.795], [1.666, 10.316, 17.298], [4.225, 8.024, 17.471], [2.964, 3.524, 17.44], [5.55, 1.35, 17.488], [0.268, 5.875, 17.371], [3.974, 10.523, 18.29], [0.113, 8.245, 18.291], [5.301, 3.768, 18.312], [1.408, 1.56, 18.255], [2.628, 6.044, 18.236], [3.736, 1.776, 19.113], [6.347, 10.73, 19.081], [4.989, 6.234, 19.084], [1.127, 4.053, 19.058], [2.419, 8.559, 19.07], [2.176, 11.009, 19.9], [4.761, 8.746, 19.923], [3.452, 4.274, 19.91], [6.075, 2.013, 19.939], [0.854, 6.502, 19.913], [0.634, 8.987, 20.752], [3.196, 6.753, 20.725], [1.929, 2.264, 20.731], [4.53, -0.002, 20.738], [5.807, 4.491, 20.748], [2.977, 9.225, 21.567], [5.545, 6.973, 21.565], [4.28, 2.485, 21.562], [0.401, 0.245, 21.569], [1.667, 4.733, 21.56], [2.73, 0.486, 22.393], [5.309, 9.46, 22.39], [3.989, 4.976, 22.387], [0.14, 2.724, 22.398], [1.405, 7.212, 22.389], [1.166, 9.701, 23.225], [3.728, 7.451, 23.222], [2.474, 2.953, 23.205], [5.063, 0.725, 23.21], [6.302, 5.201, 23.215], [6.082, 7.68, 24.042], [2.149, 5.417, 24.043], [0.926, 0.952, 24.053], [3.513, 9.919, 24.044], [4.809, 3.192, 24.03], [1.954, 7.929, 24.889], [4.491, 5.67, 24.874], [3.292, 1.18, 24.879], [5.863, 10.197, 24.854], [0.703, 3.39, 24.858]]}, "structure_relaxed_in_r2scan": {"lattice_angstrom": [[6.478, 0.0, 0.0], [0.0, 11.219, 0.0], [-1.433, -0.457, 40.025]], "species": ["Ni", "Ni", "Ni", "Ni", "Ni", "Ni", "Ni", "Ni", "Ni", "Ni", "Ta", "O", "Ta", "Ta", "Ta", "Ta", "Ni", "Ni", "Ni", "O", "O", "O", "O", "O", "O", "O", "Zn", "Zn", "Zn", "Zn", "Zn", "Zn", "Zn", "Zn", "O", "O", "O", "O", "O", "O", "O", "O", "Zn", "Zn", "Zn", "Zn", "Zn", "Zn", "Zn", "Zn", "O", "O", "O", "O", "O", "O", "O", "O", "Zn", "Zn", "Zn", "Zn", "Zn", "Zn", "Zn", "Zn", "O", "O", "O", "O", "O", "O", "O", "O", "Zn", "Zn", "Zn", "Zn", "Zn", "Zn", "Zn", "Zn", "O", "O", "O", "O", "O", "O", "O", "O", "Zn", "Zn", "Zn", "Zn", "Zn", "Zn", "Zn", "Zn", "O", "O", "O", "O", "O", "O", "O", "O", "Zn", "Zn", "Zn", "Zn", "Zn", "Zn", "Zn", "Zn", "O", "O", "O", "O", "O", "O", "O", "O", "Zn", "Zn", "Zn", "Zn", "Zn", "Zn", "Zn", "Zn", "Zn", "O", "O", "O", "O", "O", "O", "Zn", "Zn", "Zn", "Zn", "Zn", "O", "Zn", "Zn", "O", "O", "O", "O", "O", "Zn", "O", "O", "O", "Zn", "Zn", "Zn", "Zn", "Zn", "Zn", "Zn", "O", "O", "O", "O", "O", "O", "O", "O", "Ta", "O", "Ta", "Ta", "Ta", "Ta", "O", "Ta", "Ni", "Ni", "Ni", "Ni", "Ni", "Ni", "Ni", "Ni", "Ni", "Ni", "Ni", "Ni", "Ni", "Ni", "Ni", "Ta", "Ta", "Ta", "Ta", "Ta", "Ni", "Ni", "Ni", "Ni", "Ni", "Ni", "Ni", "Ni", "Ni", "Ni", "Ni", "Ni", "Ni", "Ni", "Ni", "Ta", "Ta", "Ta", "Ta", "Ta", "Ni", "Ni", "Ni", "Ni", "Ni", "Ni", "Ni", "Ni", "Ni", "Ni", "Ni", "Ni", "Ni", "Ni", "Ni", "Ta", "Ta", "Ta", "Ta", "Ta", "Ni", "Ni", "Ni", "Ni", "Ni"], "cartesian_positions_angstrom": [[1.776, 6.462, -14.335], [3.168, 10.877, -14.334], [4.46, 4.098, -14.312], [5.733, 8.634, -14.287], [0.54, 1.895, -14.254], [4.142, 6.54, -13.641], [5.505, 11.086, -13.573], [0.324, 4.296, -13.596], [2.982, 2.134, -13.557], [1.568, 8.955, -13.569], [3.836, 9.057, -12.642], [1.215, 5.715, -12.612], [1.381, 0.15, -12.626], [2.846, 4.589, -12.47], [6.173, 6.946, -12.394], [5.278, 2.492, -12.388], [1.343, 2.627, -11.993], [3.728, 0.261, -11.954], [6.354, 9.346, -11.852], [4.225, 7.282, -11.818], [4.109, 3.713, -11.254], [6.491, 3.297, -10.815], [0.639, 10.944, -10.852], [4.87, 1.281, -10.799], [2.732, 5.58, -10.58], [6.155, 6.109, -10.531], [2.195, 9.864, -10.234], [2.993, 1.989, -10.277], [2.798, 7.501, -10.232], [4.787, 10.066, -10.158], [1.067, 4.737, -9.998], [4.599, 5.076, -9.956], [0.241, 1.483, -9.974], [0.056, 8.013, -9.869], [3.221, 1.939, -8.297], [1.738, 10.268, -8.227], [3.26, 7.422, -8.206], [4.895, 10.311, -8.209], [1.472, 4.665, -8.081], [4.798, 4.689, -8.081], [0.041, 1.785, -8.089], [0.018, 7.565, -7.996], [4.879, 2.776, -7.589], [3.287, 0.076, -7.583], [0.095, 11.102, -7.519], [3.118, 5.592, -7.494], [4.788, 8.443, -7.504], [1.628, 2.796, -7.484], [1.722, 8.443, -7.472], [6.383, 5.678, -7.429], [0.024, -0.025, -5.549], [3.261, 11.245, -5.595], [1.625, 2.797, -5.523], [6.444, 5.628, -5.478], [4.866, 2.794, -5.592], [3.207, 5.599, -5.528], [1.642, 8.427, -5.514], [4.838, 8.431, -5.537], [4.861, 10.301, -4.907], [1.662, 10.303, -4.901], [6.472, 1.852, -4.918], [4.828, 4.652, -4.907], [3.256, 1.877, -4.903], [1.586, 4.67, -4.894], [6.475, 7.517, -4.903], [3.246, 7.464, -4.89], [4.858, 10.284, -2.929], [1.619, 10.284, -2.929], [6.478, 1.87, -2.929], [4.858, 4.675, -2.929], [3.239, 1.87, -2.929], [1.619, 4.675, -2.929], [6.478, 7.48, -2.929], [3.239, 7.48, -2.929], [0.0, 0.0, -2.296], [3.239, 11.219, -2.296], [1.619, 2.805, -2.296], [6.478, 5.61, -2.296], [4.858, 2.805, -2.296], [3.239, 5.61, -2.296], [1.619, 8.415, -2.296], [4.858, 8.415, -2.296], [0.0, 0.0, -0.316], [3.239, 11.219, -0.316], [1.619, 2.805, -0.316], [6.478, 5.61, -0.316], [4.858, 2.805, -0.316], [3.239, 5.61, -0.316], [1.619, 8.415, -0.316], [4.858, 8.415, -0.316], [4.858, 10.284, 0.316], [1.619, 10.284, 0.316], [6.478, 1.87, 0.316], [4.858, 4.675, 0.316], [3.239, 1.87, 0.316], [1.619, 4.675, 0.316], [6.478, 7.48, 0.316], [3.239, 7.48, 0.316], [4.858, 10.284, 2.296], [1.619, 10.284, 2.296], [6.478, 1.87, 2.296], [4.858, 4.675, 2.296], [3.239, 1.87, 2.296], [1.619, 4.675, 2.296], [6.478, 7.48, 2.296], [3.239, 7.48, 2.296], [0.0, 0.0, 2.929], [3.239, 11.219, 2.929], [1.619, 2.805, 2.929], [6.478, 5.61, 2.929], [4.858, 2.805, 2.929], [3.239, 5.61, 2.929], [1.619, 8.415, 2.929], [4.858, 8.415, 2.929], [-0.015, 0.015, 4.914], [3.244, 11.212, 4.91], [1.621, 2.779, 4.917], [6.481, 5.604, 4.907], [4.869, 2.798, 4.914], [3.236, 5.607, 4.909], [1.608, 8.427, 4.905], [4.863, 8.418, 4.909], [4.86, 10.285, 5.545], [1.608, 10.303, 5.51], [6.476, 1.87, 5.576], [4.86, 4.668, 5.512], [3.254, 1.86, 5.529], [1.619, 4.653, 5.504], [6.478, 7.474, 5.516], [3.232, 7.49, 5.489], [6.46, -0.007, 8.183], [3.286, 1.844, 7.517], [1.59, 10.327, 7.489], [1.623, 4.628, 7.488], [3.212, 7.505, 7.468], [4.855, 4.68, 7.498], [0.008, 7.456, 7.504], [3.222, 5.63, 8.034], [1.606, 8.461, 8.075], [4.852, 8.376, 8.096], [0.018, 5.578, 8.091], [3.226, -0.025, 8.14], [4.86, 10.264, 7.537], [1.677, 2.769, 8.129], [4.843, 2.839, 8.175], [6.475, 1.882, 7.586], [3.179, 5.674, 10.0], [1.574, 8.53, 10.05], [0.064, 5.538, 10.091], [3.219, 11.135, 10.116], [4.808, 10.154, 10.675], [1.776, 2.717, 10.133], [4.854, 8.283, 10.088], [4.843, 2.935, 10.197], [0.032, 1.966, 10.576], [0.08, 7.43, 10.606], [1.694, 4.613, 10.646], [3.122, 7.503, 10.678], [4.817, 4.856, 10.719], [1.59, 10.316, 10.884], [3.382, 1.754, 10.842], [6.41, 0.028, 10.196], [4.485, 5.941, 12.427], [4.034, 0.925, 12.61], [2.973, 8.124, 12.592], [0.117, 2.05, 12.567], [0.288, 7.411, 12.589], [2.062, 4.407, 12.616], [5.271, 9.704, 12.602], [5.93, 0.26, 13.225], [1.385, 10.87, 12.821], [4.888, 7.753, 13.231], [0.772, 3.479, 13.768], [3.613, 4.814, 13.923], [1.647, 7.636, 14.039], [5.348, 3.97, 13.962], [2.789, 0.476, 14.114], [0.915, 9.824, 14.987], [6.156, 5.542, 14.987], [2.462, 2.713, 15.128], [3.722, 7.008, 15.197], [4.984, 0.185, 15.313], [3.407, 9.615, 15.582], [4.83, 2.833, 15.642], [5.977, 7.869, 15.624], [2.019, 5.35, 15.691], [0.726, 1.123, 15.567], [1.831, 7.843, 16.584], [0.577, 3.429, 16.584], [3.162, 0.994, 16.658], [4.402, 5.383, 16.702], [5.728, 9.933, 16.805], [1.647, 10.322, 17.322], [4.22, 8.008, 17.481], [2.967, 3.526, 17.416], [5.555, 1.342, 17.489], [0.272, 5.858, 17.383], [3.955, 10.517, 18.3], [0.1, 8.231, 18.303], [5.296, 3.764, 18.312], [1.407, 1.563, 18.256], [2.625, 6.044, 18.244], [3.738, 1.787, 19.118], [6.334, 10.724, 19.096], [4.997, 6.233, 19.097], [1.128, 4.047, 19.055], [2.403, 8.554, 19.076], [2.166, 11.019, 19.908], [4.757, 8.748, 19.927], [3.452, 4.277, 19.904], [6.073, 2.012, 19.937], [0.86, 6.502, 19.924], [0.631, 8.988, 20.759], [3.205, 6.757, 20.722], [1.93, 2.271, 20.734], [4.524, 0.004, 20.739], [5.809, 4.488, 20.751], [2.98, 9.229, 21.566], [5.553, 6.973, 21.56], [4.283, 2.486, 21.558], [0.394, 0.248, 21.576], [1.672, 4.736, 21.558], [2.728, 0.499, 22.39], [5.311, 9.475, 22.39], [3.996, 4.984, 22.391], [0.147, 2.732, 22.401], [1.42, 7.216, 22.388], [1.17, 9.708, 23.218], [3.742, 7.461, 23.213], [2.482, 2.965, 23.206], [5.064, 0.738, 23.212], [6.316, 5.209, 23.205], [6.096, 7.686, 24.031], [2.162, 5.431, 24.052], [0.924, 0.964, 24.06], [3.517, 9.936, 24.039], [4.821, 3.204, 24.038], [1.967, 7.964, 24.868], [4.518, 5.682, 24.864], [3.297, 1.196, 24.887], [5.867, 10.225, 24.842], [0.721, 3.408, 24.865]]}}, {"contact_face": "(110)", "contact_strains_percent": [1.1, -4.7], "area_angstrom2": 72.7, "formula": "Ni64O70Ta25Zn64", "electron_barrier_eV": -0.42, "hole_barrier_eV": 2.92, "interface_energy_J_per_m2": 0.41, "rough_electron_barrier_at_the_opposite_face_eV": 0.25, "k_mesh": [4, 4, 1], "largest_force_eV_per_angstrom": 0.092, "relaxation_settled": true, "thickest_mixed_layer_angstrom": 0.1, "contact_atoms": 89, "contact_atoms_over_3.6_angstrom_from_the_semiconductors": 57, "structure_from_the_learned_potential": {"lattice_angstrom": [[-1.619, 8.415, 0.0], [-8.097, -2.805, 0.0], [-3.068, 0.173, 37.172]], "species": ["Ni", "Ta", "Ta", "Ni", "Ni", "Ta", "Ta", "Ni", "Ni", "Ni", "Ni", "Ni", "Ni", "Ni", "Ni", "Ni", "Ni", "Ni", "Ta", "Ta", "Ni", "Ta", "Ta", "Ni", "O", "O", "O", "O", "O", "O", "O", "Zn", "Zn", "Zn", "Zn", "Zn", "Zn", "Zn", "O", "O", "O", "O", "O", "O", "O", "O", "Zn", "Zn", "Zn", "Zn", "Zn", "Zn", "Zn", "Zn", "O", "O", "O", "O", "O", "O", "O", "O", "Zn", "Zn", "Zn", "Zn", "Zn", "Zn", "Zn", "Zn", "O", "O", "O", "O", "O", "O", "O", "O", "Zn", "Zn", "Zn", "Zn", "Zn", "Zn", "Zn", "Zn", "O", "O", "O", "O", "O", "O", "O", "O", "Zn", "Zn", "Zn", "Zn", "Zn", "Zn", "Zn", "Zn", "O", "O", "O", "O", "O", "O", "O", "O", "Zn", "Zn", "Zn", "Zn", "Zn", "Zn", "Zn", "Zn", "O", "O", "O", "O", "O", "O", "O", "O", "Zn", "Zn", "Zn", "Zn", "Zn", "Zn", "Zn", "Zn", "Zn", "O", "O", "O", "O", "O", "Zn", "Zn", "O", "Zn", "Zn", "Zn", "Zn", "Zn", "O", "O", "O", "O", "O", "O", "O", "O", "O", "Ta", "Ta", "Zn", "Ta", "Ta", "Ta", "Ni", "Ni", "Ni", "Ni", "Ni", "Ni", "Ni", "Ni", "Ni", "Ni", "Ni", "Ni", "Ni", "Ni", "Ni", "Ni", "Ta", "Ta", "Ta", "Ta", "Ni", "Ni", "Ni", "Ni", "Ni", "Ni", "Ni", "Ni", "Ni", "Ni", "Ni", "Ni", "Ta", "Ta", "Ta", "Ta", "Ni", "Ni", "Ni", "Ni", "Ni", "Ni", "Ni", "Ni", "Ni", "Ni", "Ni", "Ni", "Ta", "Ta", "Ta", "Ta", "Ni", "Ni", "Ni", "Ni", "Ni", "Ni", "Ni", "Ni"], "cartesian_positions_angstrom": [[-3.175, 6.116, -15.082], [-4.198, 0.149, -15.046], [-4.992, 4.36, -15.013], [-6.803, 2.632, -15.034], [-2.343, 1.907, -14.997], [-8.634, 0.894, -14.975], [-9.465, 5.119, -14.956], [-6.029, -1.569, -14.944], [-1.961, -0.203, -13.781], [-4.515, 2.217, -13.754], [-5.412, 6.444, -13.726], [-9.094, 3.021, -13.732], [-2.761, 3.973, -13.728], [-8.25, -1.197, -13.699], [-7.269, 4.737, -13.707], [-6.4, 0.547, -13.707], [-4.95, 4.307, -12.564], [-4.248, 0.102, -12.545], [-3.168, 6.089, -12.528], [-6.881, 2.672, -12.474], [-8.683, 0.948, -12.41], [-2.346, 1.738, -12.266], [-5.975, -1.602, -12.201], [-1.593, 8.165, -12.15], [-5.536, 3.124, -11.027], [-3.178, 0.448, -10.917], [-1.466, 2.8, -10.862], [-8.039, 2.521, -10.775], [-6.621, 5.941, -10.646], [-6.39, -0.218, -10.642], [-3.347, 5.7, -10.606], [-8.315, 4.668, -10.239], [-8.068, -1.251, -10.167], [-2.996, 7.766, -10.14], [-1.706, 4.616, -10.085], [-5.091, 4.8, -10.053], [-4.526, -0.603, -9.901], [-6.423, 1.63, -9.924], [-8.107, 4.638, -8.275], [-3.245, 7.513, -8.228], [-8.085, -0.964, -8.22], [-1.636, 4.682, -8.175], [-4.9, 4.688, -8.158], [-6.465, 1.838, -8.056], [-4.797, -0.902, -8.042], [-3.248, 1.884, -8.077], [-1.644, 2.768, -7.563], [-3.266, 5.638, -7.545], [-8.113, 2.801, -7.514], [-4.8, 2.804, -7.493], [-6.533, 5.608, -7.517], [-9.701, 5.59, -7.513], [-3.173, 0.097, -7.437], [-6.498, -0.059, -7.455], [-6.484, -0.011, -5.512], [-8.105, 2.809, -5.557], [-3.219, -0.003, -5.484], [-4.87, 2.822, -5.516], [-6.494, 5.61, -5.558], [0.009, -0.007, -5.568], [-1.602, 2.812, -5.566], [-3.241, 5.614, -5.579], [-8.114, -0.941, -4.895], [-1.628, 4.667, -4.911], [-4.849, -0.938, -4.897], [-6.481, 1.873, -4.903], [-8.095, 4.667, -4.891], [-3.224, 7.466, -4.891], [-3.232, 1.893, -4.909], [-4.863, 4.688, -4.904], [-8.097, -0.935, -2.929], [-1.619, 4.675, -2.929], [-4.858, -0.935, -2.929], [-6.478, 1.87, -2.929], [-8.097, 4.675, -2.929], [-3.239, 7.48, -2.929], [-3.239, 1.87, -2.929], [-4.858, 4.675, -2.929], [-6.478, 0.0, -2.296], [-8.097, 2.805, -2.296], [-3.239, 0.0, -2.296], [-4.858, 2.805, -2.296], [-6.478, 5.61, -2.296], [0.0, 0.0, -2.296], [-1.619, 2.805, -2.296], [-3.239, 5.61, -2.296], [-6.478, 0.0, -0.316], [-8.097, 2.805, -0.316], [-3.239, 0.0, -0.316], [-4.858, 2.805, -0.316], [-6.478, 5.61, -0.316], [0.0, 0.0, -0.316], [-1.619, 2.805, -0.316], [-3.239, 5.61, -0.316], [-8.097, -0.935, 0.316], [-1.619, 4.675, 0.316], [-4.858, -0.935, 0.316], [-6.478, 1.87, 0.316], [-8.097, 4.675, 0.316], [-3.239, 7.48, 0.316], [-3.239, 1.87, 0.316], [-4.858, 4.675, 0.316], [-8.097, -0.935, 2.296], [-1.619, 4.675, 2.296], [-4.858, -0.935, 2.296], [-6.478, 1.87, 2.296], [-8.097, 4.675, 2.296], [-3.239, 7.48, 2.296], [-3.239, 1.87, 2.296], [-4.858, 4.675, 2.296], [-6.478, 0.0, 2.929], [-8.097, 2.805, 2.929], [-3.239, 0.0, 2.929], [-4.858, 2.805, 2.929], [-6.478, 5.61, 2.929], [0.0, 0.0, 2.929], [-1.619, 2.805, 2.929], [-3.239, 5.61, 2.929], [-6.497, -0.01, 4.951], [-8.106, 2.81, 4.925], [-3.248, 0.013, 4.944], [-4.852, 2.799, 4.921], [-6.481, 5.608, 4.924], [0.014, 0.011, 4.915], [-1.614, 2.805, 4.906], [-3.233, 5.593, 4.933], [-8.136, -0.944, 5.549], [-1.607, 4.649, 5.533], [-4.866, -0.946, 5.5], [-6.481, 1.88, 5.487], [-8.1, 4.675, 5.52], [-3.222, 7.48, 5.455], [-3.22, 1.9, 5.534], [-4.87, 4.665, 5.504], [-1.612, 2.822, 8.483], [-3.187, 1.923, 7.536], [-3.202, 7.485, 7.456], [-8.178, -0.962, 7.56], [-8.099, 4.682, 7.524], [-1.601, 4.631, 7.535], [-6.544, -0.013, 7.928], [-3.203, 0.026, 7.902], [-6.478, 1.883, 7.502], [-3.22, 5.594, 7.936], [-4.846, 2.777, 8.088], [-8.109, 2.814, 8.084], [-6.494, 5.591, 8.142], [-1.609, 8.405, 8.14], [-4.89, 4.661, 7.513], [-4.866, -0.955, 7.554], [-3.146, 0.049, 9.958], [-6.598, 0.072, 9.965], [-3.66, 5.892, 9.89], [-8.152, 2.812, 10.108], [-6.565, 5.202, 10.23], [-4.74, 2.92, 10.114], [-1.593, 7.925, 10.132], [-4.869, 0.1, 10.834], [-4.775, 4.653, 10.912], [-2.271, 2.939, 10.96], [-7.827, 1.216, 11.089], [-3.291, 7.577, 10.983], [-8.177, 4.432, 11.564], [-2.019, 5.393, 11.986], [-5.481, 2.169, 11.888], [-0.71, 1.37, 11.886], [-6.38, 6.388, 11.849], [-4.109, 6.03, 13.019], [-1.261, 3.439, 13.112], [-5.066, 0.008, 13.167], [-5.93, 4.252, 13.122], [-3.15, 1.681, 12.98], [-6.828, -1.815, 13.119], [-7.663, 2.474, 13.141], [-2.158, 7.651, 13.129], [-3.596, 3.835, 14.129], [-2.824, -0.34, 14.282], [-7.232, 0.333, 14.334], [-8.083, 4.553, 14.327], [-1.805, 5.563, 14.406], [-5.406, 2.124, 14.4], [-0.973, 1.361, 14.383], [-6.259, 6.33, 14.425], [-6.857, -1.77, 15.69], [-3.198, 1.754, 15.634], [-7.658, 2.454, 15.682], [-4.027, 5.948, 15.637], [-2.196, 7.689, 15.709], [-5.035, 0.008, 15.722], [-1.38, 3.478, 15.692], [-5.854, 4.208, 15.706], [-6.247, 6.305, 16.988], [-0.981, 1.389, 16.985], [-5.426, 2.102, 16.985], [-1.791, 5.593, 16.983], [-7.258, 0.343, 16.939], [-3.612, 3.848, 16.892], [-8.071, 4.545, 16.969], [-2.804, -0.356, 16.924], [-5.028, -0.004, 18.253], [-1.392, 3.495, 18.249], [-5.828, 4.193, 18.248], [-2.204, 7.706, 18.259], [-6.858, -1.762, 18.276], [-3.205, 1.75, 18.259], [-7.657, 2.441, 18.27], [-4.015, 5.951, 18.25], [-2.804, -0.354, 19.558], [-7.256, 0.339, 19.536], [-3.61, 3.855, 19.541], [-8.063, 4.545, 19.55], [-5.425, 2.091, 19.573], [-1.797, 5.606, 19.556], [-6.235, 6.295, 19.539], [-0.989, 1.396, 19.583], [-3.207, 1.758, 20.846], [-7.658, 2.44, 20.815], [-4.016, 5.968, 20.839], [-6.852, -1.775, 20.821], [-5.021, -0.017, 20.841], [-1.396, 3.501, 20.856], [-5.827, 4.188, 20.851], [-2.21, 7.715, 20.872]]}, "structure_relaxed_in_r2scan": {"lattice_angstrom": [[-1.619, 8.415, 0.0], [-8.097, -2.805, 0.0], [-3.075, 0.169, 37.173]], "species": ["Ni", "Ta", "Ta", "Ni", "Ni", "Ta", "Ta", "Ni", "Ni", "Ni", "Ni", "Ni", "Ni", "Ni", "Ni", "Ni", "Ni", "Ni", "Ta", "Ta", "Ni", "Ta", "Ta", "Ni", "O", "O", "O", "O", "O", "O", "O", "Zn", "Zn", "Zn", "Zn", "Zn", "Zn", "Zn", "O", "O", "O", "O", "O", "O", "O", "O", "Zn", "Zn", "Zn", "Zn", "Zn", "Zn", "Zn", "Zn", "O", "O", "O", "O", "O", "O", "O", "O", "Zn", "Zn", "Zn", "Zn", "Zn", "Zn", "Zn", "Zn", "O", "O", "O", "O", "O", "O", "O", "O", "Zn", "Zn", "Zn", "Zn", "Zn", "Zn", "Zn", "Zn", "O", "O", "O", "O", "O", "O", "O", "O", "Zn", "Zn", "Zn", "Zn", "Zn", "Zn", "Zn", "Zn", "O", "O", "O", "O", "O", "O", "O", "O", "Zn", "Zn", "Zn", "Zn", "Zn", "Zn", "Zn", "Zn", "O", "O", "O", "O", "O", "O", "O", "O", "Zn", "Zn", "Zn", "Zn", "Zn", "Zn", "Zn", "Zn", "Zn", "O", "O", "O", "O", "O", "Zn", "Zn", "O", "Zn", "Zn", "Zn", "Zn", "Zn", "O", "O", "O", "O", "O", "O", "O", "O", "O", "Ta", "Ta", "Zn", "Ta", "Ta", "Ta", "Ni", "Ni", "Ni", "Ni", "Ni", "Ni", "Ni", "Ni", "Ni", "Ni", "Ni", "Ni", "Ni", "Ni", "Ni", "Ni", "Ta", "Ta", "Ta", "Ta", "Ni", "Ni", "Ni", "Ni", "Ni", "Ni", "Ni", "Ni", "Ni", "Ni", "Ni", "Ni", "Ta", "Ta", "Ta", "Ta", "Ni", "Ni", "Ni", "Ni", "Ni", "Ni", "Ni", "Ni", "Ni", "Ni", "Ni", "Ni", "Ta", "Ta", "Ta", "Ta", "Ni", "Ni", "Ni", "Ni", "Ni", "Ni", "Ni", "Ni"], "cartesian_positions_angstrom": [[-3.183, 6.128, -15.092], [-4.196, 0.157, -15.036], [-4.994, 4.366, -15.03], [-6.795, 2.626, -15.034], [-2.34, 1.908, -15.0], [-8.63, 0.895, -14.949], [-9.472, 5.127, -14.96], [-6.034, -1.568, -14.949], [-1.95, -0.201, -13.768], [-4.529, 2.216, -13.752], [-5.412, 6.447, -13.726], [-9.114, 3.042, -13.722], [-2.774, 3.986, -13.736], [-8.252, -1.2, -13.665], [-7.269, 4.736, -13.702], [-6.394, 0.545, -13.698], [-4.974, 4.306, -12.602], [-4.243, 0.123, -12.539], [-3.188, 6.073, -12.503], [-6.889, 2.674, -12.444], [-8.742, 0.979, -12.408], [-2.37, 1.764, -12.257], [-5.935, -1.609, -12.201], [-1.555, 8.115, -12.157], [-5.578, 3.109, -10.967], [-3.104, 0.419, -10.862], [-1.485, 2.768, -10.8], [-8.06, 2.513, -10.742], [-6.619, 5.95, -10.605], [-6.371, -0.227, -10.616], [-3.357, 5.705, -10.578], [-8.315, 4.666, -10.248], [-8.058, -1.248, -10.209], [-2.994, 7.801, -10.161], [-1.721, 4.604, -10.092], [-5.101, 4.783, -10.069], [-4.501, -0.597, -9.909], [-6.442, 1.616, -9.918], [-8.107, 4.639, -8.264], [-3.238, 7.519, -8.226], [-8.08, -0.968, -8.221], [-1.64, 4.679, -8.164], [-4.899, 4.686, -8.152], [-6.469, 1.83, -8.037], [-4.784, -0.895, -8.036], [-3.248, 1.889, -8.027], [-1.628, 2.769, -7.575], [-3.268, 5.643, -7.563], [-8.114, 2.802, -7.524], [-4.812, 2.809, -7.496], [-6.531, 5.612, -7.534], [-9.698, 5.592, -7.523], [-3.162, 0.09, -7.436], [-6.49, -0.069, -7.468], [-6.482, -0.015, -5.509], [-8.107, 2.809, -5.552], [-3.215, -0.004, -5.469], [-4.872, 2.823, -5.502], [-6.494, 5.61, -5.558], [0.011, -0.008, -5.562], [-1.597, 2.812, -5.555], [-3.242, 5.615, -5.579], [-8.111, -0.942, -4.901], [-1.629, 4.669, -4.92], [-4.847, -0.937, -4.906], [-6.483, 1.87, -4.912], [-8.092, 4.668, -4.9], [-3.219, 7.466, -4.897], [-3.231, 1.896, -4.921], [-4.863, 4.692, -4.913], [-8.097, -0.935, -2.929], [-1.619, 4.675, -2.929], [-4.858, -0.935, -2.929], [-6.478, 1.87, -2.929], [-8.097, 4.675, -2.929], [-3.239, 7.48, -2.929], [-3.239, 1.87, -2.929], [-4.858, 4.675, -2.929], [-6.478, 0.0, -2.296], [-8.097, 2.805, -2.296], [-3.239, 0.0, -2.296], [-4.858, 2.805, -2.296], [-6.478, 5.61, -2.296], [0.0, 0.0, -2.296], [-1.619, 2.805, -2.296], [-3.239, 5.61, -2.296], [-6.478, 0.0, -0.316], [-8.097, 2.805, -0.316], [-3.239, 0.0, -0.316], [-4.858, 2.805, -0.316], [-6.478, 5.61, -0.316], [0.0, 0.0, -0.316], [-1.619, 2.805, -0.316], [-3.239, 5.61, -0.316], [-8.097, -0.935, 0.316], [-1.619, 4.675, 0.316], [-4.858, -0.935, 0.316], [-6.478, 1.87, 0.316], [-8.097, 4.675, 0.316], [-3.239, 7.48, 0.316], [-3.239, 1.87, 0.316], [-4.858, 4.675, 0.316], [-8.097, -0.935, 2.296], [-1.619, 4.675, 2.296], [-4.858, -0.935, 2.296], [-6.478, 1.87, 2.296], [-8.097, 4.675, 2.296], [-3.239, 7.48, 2.296], [-3.239, 1.87, 2.296], [-4.858, 4.675, 2.296], [-6.478, 0.0, 2.929], [-8.097, 2.805, 2.929], [-3.239, 0.0, 2.929], [-4.858, 2.805, 2.929], [-6.478, 5.61, 2.929], [0.0, 0.0, 2.929], [-1.619, 2.805, 2.929], [-3.239, 5.61, 2.929], [-6.496, -0.008, 4.938], [-8.102, 2.808, 4.909], [-3.249, 0.013, 4.927], [-4.853, 2.803, 4.907], [-6.477, 5.614, 4.911], [0.01, 0.01, 4.9], [-1.617, 2.806, 4.893], [-3.235, 5.594, 4.915], [-8.138, -0.942, 5.559], [-1.608, 4.653, 5.545], [-4.865, -0.94, 5.52], [-6.477, 1.883, 5.507], [-8.099, 4.676, 5.52], [-3.226, 7.479, 5.47], [-3.222, 1.902, 5.547], [-4.866, 4.668, 5.522], [-1.614, 2.836, 8.468], [-3.196, 1.921, 7.527], [-3.208, 7.484, 7.45], [-8.179, -0.965, 7.55], [-8.091, 4.683, 7.501], [-1.595, 4.648, 7.523], [-6.556, -0.003, 7.954], [-3.194, 0.031, 7.946], [-6.467, 1.893, 7.501], [-3.212, 5.597, 7.995], [-4.838, 2.786, 8.134], [-8.105, 2.823, 8.115], [-6.492, 5.593, 8.147], [-1.603, 8.401, 8.155], [-4.882, 4.664, 7.512], [-4.867, -0.944, 7.554], [-3.156, 0.025, 9.976], [-6.601, 0.085, 9.961], [-3.608, 5.878, 9.926], [-8.051, 2.821, 10.1], [-6.527, 5.226, 10.165], [-4.687, 2.902, 10.147], [-1.576, 7.846, 10.084], [-4.893, 0.083, 10.822], [-4.792, 4.661, 10.926], [-2.227, 2.878, 10.932], [-7.827, 1.238, 11.142], [-3.257, 7.598, 11.013], [-8.169, 4.443, 11.544], [-2.02, 5.402, 11.966], [-5.458, 2.16, 11.903], [-0.701, 1.353, 11.939], [-6.394, 6.373, 11.893], [-4.117, 6.03, 13.02], [-1.297, 3.447, 13.1], [-5.086, 0.014, 13.153], [-5.952, 4.24, 13.105], [-3.147, 1.71, 12.992], [-6.811, -1.814, 13.141], [-7.674, 2.498, 13.147], [-2.138, 7.648, 13.145], [-3.625, 3.848, 14.158], [-2.835, -0.328, 14.293], [-7.238, 0.329, 14.324], [-8.101, 4.562, 14.384], [-1.815, 5.56, 14.405], [-5.408, 2.115, 14.409], [-0.983, 1.367, 14.39], [-6.253, 6.323, 14.433], [-6.866, -1.761, 15.709], [-3.204, 1.755, 15.658], [-7.665, 2.455, 15.683], [-4.024, 5.952, 15.651], [-2.204, 7.686, 15.726], [-5.035, 0.006, 15.726], [-1.384, 3.485, 15.7], [-5.854, 4.206, 15.705], [-6.248, 6.305, 17.0], [-0.99, 1.394, 16.998], [-5.436, 2.102, 16.996], [-1.788, 5.592, 17.0], [-7.265, 0.348, 16.935], [-3.615, 3.853, 16.904], [-8.072, 4.548, 16.97], [-2.81, -0.352, 16.931], [-5.036, -0.006, 18.257], [-1.394, 3.498, 18.258], [-5.828, 4.193, 18.251], [-2.207, 7.708, 18.269], [-6.862, -1.761, 18.281], [-3.209, 1.753, 18.273], [-7.659, 2.443, 18.28], [-4.015, 5.957, 18.262], [-2.812, -0.351, 19.567], [-7.257, 0.337, 19.541], [-3.617, 3.859, 19.552], [-8.066, 4.547, 19.55], [-5.426, 2.094, 19.576], [-1.798, 5.607, 19.568], [-6.236, 6.296, 19.546], [-0.992, 1.396, 19.589], [-3.213, 1.764, 20.858], [-7.657, 2.44, 20.818], [-4.017, 5.968, 20.849], [-6.857, -1.771, 20.82], [-5.034, -0.016, 20.839], [-1.398, 3.497, 20.86], [-5.824, 4.191, 20.854], [-2.22, 7.717, 20.885]]}}, {"contact_face": "(103)", "contact_strains_percent": [3.9, -1.1], "area_angstrom2": 72.7, "formula": "Ni53O72Ta22Zn72", "electron_barrier_eV": -1.49, "hole_barrier_eV": 3.99, "interface_energy_J_per_m2": 1.77, "rough_electron_barrier_at_the_opposite_face_eV": 0.99, "depth_of_the_deepest_atom_whose_bonding_differs_from_the_bulks_angstrom": 5.4, "k_mesh": [4, 4, 1], "largest_force_eV_per_angstrom": 0.273, "relaxation_settled": false, "thickest_mixed_layer_angstrom": 2.2, "contact_atoms": 75, "contact_atoms_over_3.6_angstrom_from_the_semiconductors": 42, "structure_from_the_learned_potential": {"lattice_angstrom": [[-1.619, 8.415, 0.0], [-8.097, -2.805, 0.0], [0.957, -3.397, 37.644]], "species": ["Ni", "Ni", "Ni", "Ni", "Ni", "Ni", "Ta", "Ta", "Ta", "Ni", "Ni", "Ni", "Ni", "Ni", "Ni", "Ni", "Ni", "Zn", "Ta", "Ta", "Ta", "Zn", "Zn", "O", "Ta", "O", "O", "O", "O", "O", "O", "O", "Zn", "Zn", "Zn", "Zn", "Zn", "O", "O", "O", "O", "O", "O", "O", "O", "Zn", "Zn", "Zn", "Zn", "Zn", "Zn", "Zn", "Zn", "O", "O", "O", "O", "O", "O", "O", "O", "Zn", "Zn", "Zn", "Zn", "Zn", "Zn", "Zn", "Zn", "O", "O", "O", "O", "O", "O", "O", "O", "Zn", "Zn", "Zn", "Zn", "Zn", "Zn", "Zn", "Zn", "O", "O", "O", "O", "O", "O", "O", "O", "Zn", "Zn", "Zn", "Zn", "Zn", "Zn", "Zn", "Zn", "O", "O", "O", "O", "O", "O", "O", "O", "Zn", "Zn", "Zn", "Zn", "Zn", "Zn", "Zn", "Zn", "O", "O", "O", "O", "O", "O", "O", "O", "Zn", "Zn", "Zn", "Zn", "Zn", "Zn", "Zn", "Zn", "Zn", "Zn", "Zn", "O", "Zn", "O", "O", "O", "O", "O", "Zn", "O", "Zn", "O", "Zn", "Zn", "Zn", "Zn", "O", "O", "Zn", "O", "O", "O", "O", "O", "O", "Ta", "Zn", "Zn", "Zn", "Zn", "Ta", "Ta", "Zn", "Ni", "Ni", "Ni", "Ni", "Ni", "Ni", "Ni", "Ni", "Ni", "Ta", "Ta", "Ta", "Ni", "Ni", "Ni", "Ni", "Ni", "Ni", "Ni", "Ni", "Ni", "Ta", "Ta", "Ta", "Ni", "Ni", "Ni", "Ni", "Ni", "Ni", "Ni", "Ni", "Ni", "Ta", "Ta", "Ta", "Ni", "Ni", "Ni", "Ni", "Ni", "Ni", "Ni", "Ni", "Ni", "Ta", "Ta", "Ta", "Ni", "Ni", "Ni"], "cartesian_positions_angstrom": [[-3.164, 3.646, -15.849], [-8.022, -1.041, -15.855], [-6.398, 5.509, -15.776], [-3.54, -0.753, -15.244], [-1.89, 5.788, -15.259], [-6.8, 1.118, -15.215], [-5.53, 3.291, -14.866], [-8.745, 5.154, -14.845], [-2.304, 1.415, -14.737], [-1.035, 3.61, -14.335], [-4.308, 5.5, -14.224], [-5.822, -1.099, -14.183], [-3.007, 7.548, -13.798], [-4.71, 1.031, -13.754], [-7.816, 3.042, -13.448], [-8.234, -1.374, -13.504], [-3.383, 3.267, -13.466], [-6.574, 5.173, -13.116], [-2.23, 5.316, -12.756], [-3.556, -0.859, -12.704], [-7.086, 0.607, -12.621], [-5.476, 2.886, -12.304], [-9.058, 5.143, -12.254], [-8.506, 1.935, -11.824], [-3.282, 1.875, -10.246], [-5.849, 6.131, -11.329], [-3.156, 0.062, -10.843], [-6.576, -0.064, -10.89], [-2.892, 5.539, -10.845], [-4.747, 3.005, -10.488], [-1.658, 2.696, -10.454], [-9.464, 5.513, -10.472], [-4.735, 4.963, -10.169], [-2.954, 7.39, -10.096], [-5.154, -1.108, -10.084], [-8.047, -1.082, -10.041], [-1.207, 4.655, -10.014], [-4.816, 4.77, -8.239], [-4.893, -0.954, -8.223], [-3.257, 7.468, -8.191], [-1.574, 4.666, -8.163], [-8.101, -0.944, -8.108], [-6.492, 1.841, -8.111], [-3.268, 1.796, -8.353], [-8.071, 4.657, -7.99], [-5.034, 2.908, -7.584], [-9.657, 5.566, -7.516], [-8.006, 2.834, -7.483], [-3.264, -0.128, -7.504], [-6.504, 5.578, -7.494], [-1.542, 2.831, -7.46], [-6.488, 0.052, -7.488], [-3.19, 5.61, -7.487], [-6.474, -0.011, -5.522], [-8.094, 2.791, -5.495], [-3.251, 0.008, -5.582], [-4.841, 2.823, -5.618], [-6.447, 5.618, -5.527], [-0.024, 0.007, -5.529], [-1.647, 2.8, -5.546], [-3.23, 5.614, -5.548], [-8.098, -0.943, -4.894], [-1.611, 4.681, -4.886], [-4.866, -0.942, -4.886], [-6.459, 1.872, -4.909], [-8.1, 4.68, -4.919], [-3.241, 7.486, -4.893], [-3.269, 1.871, -4.9], [-4.846, 4.669, -4.893], [-8.097, -0.935, -2.929], [-1.619, 4.675, -2.929], [-4.858, -0.935, -2.929], [-6.478, 1.87, -2.929], [-8.097, 4.675, -2.929], [-3.239, 7.48, -2.929], [-3.239, 1.87, -2.929], [-4.858, 4.675, -2.929], [-6.478, 0.0, -2.296], [-8.097, 2.805, -2.296], [-3.239, 0.0, -2.296], [-4.858, 2.805, -2.296], [-6.478, 5.61, -2.296], [0.0, 0.0, -2.296], [-1.619, 2.805, -2.296], [-3.239, 5.61, -2.296], [-6.478, 0.0, -0.316], [-8.097, 2.805, -0.316], [-3.239, 0.0, -0.316], [-4.858, 2.805, -0.316], [-6.478, 5.61, -0.316], [0.0, 0.0, -0.316], [-1.619, 2.805, -0.316], [-3.239, 5.61, -0.316], [-8.097, -0.935, 0.316], [-1.619, 4.675, 0.316], [-4.858, -0.935, 0.316], [-6.478, 1.87, 0.316], [-8.097, 4.675, 0.316], [-3.239, 7.48, 0.316], [-3.239, 1.87, 0.316], [-4.858, 4.675, 0.316], [-8.097, -0.935, 2.296], [-1.619, 4.675, 2.296], [-4.858, -0.935, 2.296], [-6.478, 1.87, 2.296], [-8.097, 4.675, 2.296], [-3.239, 7.48, 2.296], [-3.239, 1.87, 2.296], [-4.858, 4.675, 2.296], [-6.478, 0.0, 2.929], [-8.097, 2.805, 2.929], [-3.239, 0.0, 2.929], [-4.858, 2.805, 2.929], [-6.478, 5.61, 2.929], [0.0, 0.0, 2.929], [-1.619, 2.805, 2.929], [-3.239, 5.61, 2.929], [-6.495, -0.002, 4.912], [-8.127, 2.786, 4.968], [-3.276, -0.001, 4.879], [-4.848, 2.806, 5.034], [-6.477, 5.571, 4.92], [0.044, 0.022, 4.872], [-1.614, 2.83, 4.98], [-3.226, 5.646, 4.917], [-8.086, -0.946, 5.561], [-1.672, 4.7, 5.61], [-4.897, -0.97, 5.463], [-6.514, 1.837, 5.506], [-8.105, 4.671, 5.524], [-3.192, 7.528, 5.646], [-3.2, 1.843, 5.407], [-4.828, 4.747, 5.547], [-2.968, -0.258, 7.556], [-4.859, 2.75, 7.732], [-1.96, 8.207, 7.725], [-4.783, -0.971, 7.444], [-8.102, 2.811, 7.998], [-8.191, 4.671, 7.567], [-1.665, 4.656, 7.68], [-4.878, 4.653, 7.564], [-6.514, 1.796, 7.573], [-3.211, 1.769, 7.931], [-1.393, 2.803, 8.241], [-8.0, -1.038, 7.555], [-6.551, 5.627, 8.166], [-3.4, 7.372, 8.915], [-6.359, -0.096, 8.228], [-3.306, 5.441, 8.506], [-3.111, 1.508, 9.911], [-7.69, -1.47, 10.667], [-1.308, 2.266, 10.142], [-6.397, 5.586, 10.101], [-3.651, 7.249, 10.8], [-6.256, -0.309, 10.157], [-3.732, 5.049, 10.44], [-0.082, -0.511, 10.983], [-6.897, 2.942, 10.952], [-3.494, 0.077, 11.273], [-4.354, 2.516, 11.084], [-5.475, 4.256, 11.067], [-6.61, 1.044, 11.535], [-5.056, -1.409, 11.657], [-3.133, 5.329, 12.327], [-1.107, 2.794, 12.057], [-3.808, 1.492, 12.717], [-0.203, -0.47, 12.877], [-7.173, 3.255, 12.991], [-7.209, -1.051, 13.257], [-5.662, 5.312, 13.322], [-2.575, 3.484, 13.646], [-5.96, 1.09, 13.859], [-2.642, -0.953, 13.596], [-1.289, 5.731, 13.937], [-1.574, 1.272, 14.18], [-7.983, 5.112, 14.337], [-4.89, 3.234, 14.354], [-5.085, -1.125, 14.711], [-8.394, 0.693, 14.757], [-3.613, 5.404, 14.938], [-3.86, 1.033, 15.26], [-7.19, 2.865, 15.369], [-2.302, 7.559, 15.398], [-7.496, -1.494, 15.722], [-5.931, 5.079, 15.858], [-2.662, 3.181, 15.949], [-6.251, 0.66, 16.302], [-1.419, 5.333, 16.377], [-3.044, -1.15, 16.327], [-1.748, 0.996, 16.808], [-5.032, 2.84, 16.83], [-8.273, 4.712, 16.841], [-8.592, 0.343, 17.308], [-3.784, 5.018, 17.397], [-5.384, -1.51, 17.288], [-7.371, 2.504, 17.826], [-2.525, 7.186, 17.858], [-4.121, 0.654, 17.806], [-7.723, -1.853, 18.304], [-2.876, 2.808, 18.377], [-6.129, 4.683, 18.36], [-3.264, -1.554, 18.842], [-6.468, 0.308, 18.833], [-1.629, 4.974, 18.86], [-1.992, 0.616, 19.322], [-5.228, 2.489, 19.354], [-8.466, 4.346, 19.336], [-0.727, 2.779, 19.846], [-3.991, 4.648, 19.878], [-5.599, -1.893, 19.858], [-2.742, 6.807, 20.368], [-4.343, 0.287, 20.322], [-7.569, 2.141, 20.327], [-6.342, 4.327, 20.888], [-7.95, -2.235, 20.81], [-3.074, 2.454, 20.874], [-5.078, 6.484, 21.377], [-6.702, -0.077, 21.362], [-1.839, 4.624, 21.373]]}, "structure_relaxed_in_r2scan": {"lattice_angstrom": [[-1.619, 8.415, 0.0], [-8.097, -2.805, 0.0], [0.754, -3.207, 37.336]], "species": ["Ni", "Ni", "Ni", "Ni", "Ni", "Ni", "Ta", "Ta", "Ta", "Ni", "Ni", "Ni", "Ni", "Ni", "Ni", "Ni", "Ni", "Zn", "Ta", "Ta", "Ta", "Zn", "Zn", "O", "Ta", "O", "O", "O", "O", "O", "O", "O", "Zn", "Zn", "Zn", "Zn", "Zn", "O", "O", "O", "O", "O", "O", "O", "O", "Zn", "Zn", "Zn", "Zn", "Zn", "Zn", "Zn", "Zn", "O", "O", "O", "O", "O", "O", "O", "O", "Zn", "Zn", "Zn", "Zn", "Zn", "Zn", "Zn", "Zn", "O", "O", "O", "O", "O", "O", "O", "O", "Zn", "Zn", "Zn", "Zn", "Zn", "Zn", "Zn", "Zn", "O", "O", "O", "O", "O", "O", "O", "O", "Zn", "Zn", "Zn", "Zn", "Zn", "Zn", "Zn", "Zn", "O", "O", "O", "O", "O", "O", "O", "O", "Zn", "Zn", "Zn", "Zn", "Zn", "Zn", "Zn", "Zn", "O", "O", "O", "O", "O", "O", "O", "O", "Zn", "Zn", "Zn", "Zn", "Zn", "Zn", "Zn", "Zn", "Zn", "Zn", "Zn", "O", "Zn", "O", "O", "O", "O", "O", "Zn", "O", "Zn", "O", "Zn", "Zn", "Zn", "Zn", "O", "O", "Zn", "O", "O", "O", "O", "O", "O", "Ta", "Zn", "Zn", "Zn", "Zn", "Ta", "Ta", "Zn", "Ni", "Ni", "Ni", "Ni", "Ni", "Ni", "Ni", "Ni", "Ni", "Ta", "Ta", "Ta", "Ni", "Ni", "Ni", "Ni", "Ni", "Ni", "Ni", "Ni", "Ni", "Ta", "Ta", "Ta", "Ni", "Ni", "Ni", "Ni", "Ni", "Ni", "Ni", "Ni", "Ni", "Ta", "Ta", "Ta", "Ni", "Ni", "Ni", "Ni", "Ni", "Ni", "Ni", "Ni", "Ni", "Ta", "Ta", "Ta", "Ni", "Ni", "Ni"], "cartesian_positions_angstrom": [[-3.179, 3.564, -15.691], [-8.052, -1.096, -15.738], [-6.402, 5.46, -15.679], [-3.56, -0.816, -15.126], [-1.889, 5.718, -15.114], [-6.822, 1.054, -15.074], [-5.528, 3.226, -14.751], [-8.766, 5.128, -14.73], [-2.322, 1.344, -14.574], [-1.061, 3.523, -14.19], [-4.283, 5.406, -14.1], [-5.852, -1.11, -14.069], [-2.996, 7.489, -13.664], [-4.753, 1.033, -13.531], [-7.834, 3.06, -13.455], [-8.239, -1.419, -13.372], [-3.349, 3.183, -13.221], [-6.582, 5.198, -13.054], [-2.216, 5.237, -12.594], [-3.541, -0.891, -12.587], [-7.141, 0.592, -12.472], [-5.59, 2.964, -12.184], [-9.045, 5.104, -12.142], [-8.476, 1.961, -11.698], [-3.22, 2.015, -10.824], [-5.815, 6.154, -11.208], [-3.133, 0.061, -10.782], [-6.587, -0.074, -10.776], [-2.873, 5.532, -10.734], [-4.795, 2.979, -10.403], [-1.568, 2.709, -10.414], [-9.493, 5.458, -10.384], [-4.737, 4.938, -10.083], [-3.028, 7.416, -10.008], [-5.051, -0.959, -10.008], [-8.027, -1.143, -9.925], [-1.167, 4.643, -9.881], [-4.82, 4.758, -8.175], [-4.885, -0.938, -8.144], [-3.282, 7.472, -8.11], [-1.571, 4.672, -8.057], [-8.121, -0.962, -8.013], [-6.518, 1.825, -8.083], [-3.259, 1.853, -8.511], [-8.066, 4.661, -7.909], [-4.906, 2.779, -7.75], [-9.671, 5.546, -7.469], [-7.986, 2.834, -7.424], [-3.269, 0.081, -7.584], [-6.484, 5.587, -7.464], [-1.717, 2.738, -7.554], [-6.517, 0.045, -7.449], [-3.205, 5.613, -7.441], [-6.474, -0.014, -5.476], [-8.087, 2.79, -5.433], [-3.251, 0.026, -5.606], [-4.834, 2.808, -5.664], [-6.441, 5.619, -5.484], [-0.03, 0.001, -5.479], [-1.656, 2.793, -5.578], [-3.232, 5.608, -5.497], [-8.122, -0.928, -4.917], [-1.606, 4.654, -4.906], [-4.842, -0.93, -4.906], [-6.428, 1.882, -4.93], [-8.097, 4.686, -4.923], [-3.271, 7.492, -4.909], [-3.271, 1.88, -4.917], [-4.849, 4.63, -4.917], [-8.097, -0.935, -2.929], [-1.619, 4.675, -2.929], [-4.858, -0.935, -2.929], [-6.478, 1.87, -2.929], [-8.097, 4.675, -2.929], [-3.239, 7.48, -2.929], [-3.239, 1.87, -2.929], [-4.858, 4.675, -2.929], [-6.478, 0.0, -2.296], [-8.097, 2.805, -2.296], [-3.239, 0.0, -2.296], [-4.858, 2.805, -2.296], [-6.478, 5.61, -2.296], [0.0, 0.0, -2.296], [-1.619, 2.805, -2.296], [-3.239, 5.61, -2.296], [-6.478, 0.0, -0.316], [-8.097, 2.805, -0.316], [-3.239, 0.0, -0.316], [-4.858, 2.805, -0.316], [-6.478, 5.61, -0.316], [0.0, 0.0, -0.316], [-1.619, 2.805, -0.316], [-3.239, 5.61, -0.316], [-8.097, -0.935, 0.316], [-1.619, 4.675, 0.316], [-4.858, -0.935, 0.316], [-6.478, 1.87, 0.316], [-8.097, 4.675, 0.316], [-3.239, 7.48, 0.316], [-3.239, 1.87, 0.316], [-4.858, 4.675, 0.316], [-8.097, -0.935, 2.296], [-1.619, 4.675, 2.296], [-4.858, -0.935, 2.296], [-6.478, 1.87, 2.296], [-8.097, 4.675, 2.296], [-3.239, 7.48, 2.296], [-3.239, 1.87, 2.296], [-4.858, 4.675, 2.296], [-6.478, 0.0, 2.929], [-8.097, 2.805, 2.929], [-3.239, 0.0, 2.929], [-4.858, 2.805, 2.929], [-6.478, 5.61, 2.929], [0.0, 0.0, 2.929], [-1.619, 2.805, 2.929], [-3.239, 5.61, 2.929], [-6.535, -0.006, 4.898], [-8.098, 2.825, 4.918], [-3.239, 0.032, 4.984], [-4.861, 2.797, 4.986], [-6.504, 5.591, 4.916], [0.013, 0.006, 4.934], [-1.58, 2.858, 4.977], [-3.216, 5.605, 4.945], [-8.093, -0.963, 5.62], [-1.584, 4.73, 5.629], [-4.927, -0.943, 5.419], [-6.534, 1.837, 5.516], [-8.11, 4.661, 5.595], [-3.208, 7.477, 5.393], [-3.19, 1.942, 5.466], [-4.865, 4.715, 5.492], [-3.144, 0.025, 7.528], [-4.93, 2.778, 7.761], [-1.628, 8.33, 8.355], [-4.819, -0.874, 7.394], [-7.968, 2.912, 8.382], [-8.141, 4.706, 7.596], [-1.535, 4.839, 7.662], [-4.897, 4.674, 7.498], [-6.536, 1.799, 7.524], [-3.151, 1.971, 7.868], [-1.287, 2.983, 8.134], [-7.994, -1.058, 7.629], [-6.511, 5.712, 8.045], [-3.373, 7.409, 8.354], [-6.356, -0.042, 8.263], [-3.274, 5.413, 8.318], [-3.015, 2.047, 9.914], [-7.946, -1.067, 10.844], [-1.296, 2.918, 10.125], [-6.537, 5.892, 9.977], [-3.864, 7.383, 10.317], [-6.344, -0.137, 10.18], [-3.947, 5.287, 10.247], [-0.336, -0.238, 10.623], [-7.004, 3.167, 10.091], [-3.368, 0.404, 10.964], [-4.573, 2.684, 10.916], [-5.702, 4.454, 10.815], [-6.553, 1.525, 11.17], [-5.305, -1.19, 11.676], [-3.442, 5.514, 12.168], [-1.026, 3.715, 11.984], [-3.979, 1.528, 12.534], [-0.465, -0.378, 12.58], [-7.348, 3.285, 12.896], [-7.574, -1.046, 13.235], [-5.945, 5.336, 13.108], [-2.855, 3.534, 13.445], [-6.232, 1.088, 13.538], [-2.902, -0.911, 13.413], [-1.558, 5.747, 13.633], [-1.814, 1.34, 13.991], [-8.279, 5.154, 14.119], [-5.147, 3.255, 14.184], [-5.342, -1.077, 14.523], [-8.656, 0.789, 14.661], [-3.87, 5.454, 14.755], [-4.108, 1.089, 15.054], [-7.438, 2.969, 15.237], [-2.549, 7.634, 15.116], [-7.733, -1.409, 15.63], [-6.19, 5.144, 15.665], [-2.906, 3.241, 15.779], [-6.477, 0.75, 16.086], [-1.682, 5.43, 16.169], [-3.282, -1.086, 16.132], [-1.983, 1.065, 16.626], [-5.272, 2.92, 16.659], [-8.527, 4.808, 16.656], [-8.834, 0.436, 17.151], [-4.027, 5.101, 17.212], [-5.615, -1.42, 17.112], [-7.616, 2.599, 17.66], [-2.77, 7.275, 17.652], [-4.347, 0.74, 17.615], [-7.959, -1.757, 18.142], [-3.109, 2.896, 18.209], [-6.373, 4.784, 18.178], [-3.491, -1.458, 18.665], [-6.693, 0.414, 18.642], [-1.87, 5.081, 18.676], [-2.207, 0.716, 19.15], [-5.452, 2.597, 19.168], [-8.711, 4.463, 19.152], [-0.952, 2.898, 19.674], [-4.222, 4.75, 19.702], [-5.821, -1.777, 19.676], [-2.972, 6.925, 20.189], [-4.555, 0.405, 20.14], [-7.799, 2.264, 20.142], [-6.58, 4.451, 20.701], [-8.166, -2.104, 20.653], [-3.278, 2.563, 20.707], [-5.298, 6.598, 21.201], [-6.909, 0.066, 21.171], [-2.062, 4.75, 21.182]]}}], "notes_on_the_results": {"notes": ["in cell 3 one or more of the contact's atoms have at least four O neighbours, as in their oxide, which the mixed layer's thickness can miss; the barrier is that of this reacted interface", "in cells 1 and 2 the two interfaces together hold much more O than the semiconductor's formula gives, as the search could add and remove atoms; a real contact with less O to draw on could have another barrier", "the relaxation of cell 3 stopped before it had settled, so those values aren't a fully relaxed interface's", "at electron barriers under 0.37 eV the Fermi level is inside r²SCAN's own conduction band, whose electrons may hold the barrier up", "in 1 of its 3 cells the two crystals have mixed, so the interface isn't abrupt: the barrier there is that of the mixed layer found, and not of the contact's own crystal and face, and the interface energy includes the heat of that reaction, as far as this thin cell and short search let it go", "the search could add or remove atoms at the chemical potentials given, as if from a reservoir, and the interface energy includes what that gained; had the two crystals been their only source, with pure elements left over, the same cells would give 1.79 J/m², or less if those elements reacted in turn"]}, "run_times": ["structure search with the learned potential PET-MAD, 4 runs (186 to 242 atoms): 1,229 to 1,576 s each on 16 vCPUs (AMD EPYC).", "r²SCAN relaxation in our DFT code, 3 runs (219 to 242 atoms): 524 to 2,374 s each on 16 vCPUs (AMD EPYC, Intel Xeon).", "r²SCAN single point in our DFT code (242 atoms): 626 s on 60 vCPUs (Intel Xeon).", "r²SCAN single point in our DFT code, 2 runs (219 to 223 atoms): 419 to 498 s each on 60 vCPUs (Intel Xeon)."]}